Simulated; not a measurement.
{"formula": "TiRhIr", "space_group": "P6_3/mmc", "property": "electric field gradients and quadrupole couplings", "method": {"name": "r²SCAN", "program": "dft", "known_error": "These runs use's own PAW data, which differ from the ground state's."}, "notes": ["The gradients are for atoms at rest. Vzz is the tensor's principal value of largest size. A coupling is the size of eQVzz/h, for the isotope's tabulated quadrupole moment Q (Stone, IAEA, INDC(NDS)-0833, 2021).", "Spin–orbit coupling is left out, which can move the gradients at and beside Ir. In our tests it moved some heavy elements' by next to nothing, and Bi's in Bi₂Se₃ by over half."], "caution": "Some of these results are doubtful; see the notes after them.", "structure": {"cell": {"a": 4.298, "c": 5.369}, "sites": [["Ti", "2c", "1/3", "2/3", 0.25], ["Rh", "2d", "1/3", "2/3", 0.75], ["Ir", "2a", 0, 0, 0]], "relaxed_in": "r²SCAN", "starting_structure": "a calculated one from the Alexandria database"}, "values": {"sites": {"Ti": {"Vzz_1e21_V_per_m2": 2.96, "asymmetry": 0.0, "isotope": "49Ti", "quadrupole_coupling_size_MHz": 17.7, "highest_NQR_line_MHz": 3.78}, "Rh": {"Vzz_1e21_V_per_m2": 12.4, "asymmetry": 0.0}, "Ir": {"Vzz_1e21_V_per_m2": -5.68, "asymmetry": 0.0, "Vzz_axis": "along c (towards a neighbouring Ir)", "isotope": "191Ir", "quadrupole_coupling_size_MHz": 112, "highest_NQR_line_MHz": 56.0}}}, "ground_state": {"method": "r²SCAN", "program": "dft", "energy_above_hull_meV_per_atom": 48, "magnetic_order": "none"}, "notes_on_the_results": {"notes": ["By Löwdin's projections in the DFT code, Ir's d orbitals hold 7.99 electrons, and dxy + dx²−y² − (dxz + dyz)/2 − dz² is +0.12, with z along the axis of Vzz. These counts move charge from anions to cations, so they compare only between sites with like neighbours, and to about 0.03 electron. A positive imbalance makes Vzz more positive, but uneven p orbitals, which aren't counted, often outweigh it.", "The gradient at Ir is less sure than the known error says.", "At Ti and Rh, a coarser mesh of k-points may change the gradient by up to a quarter, or by 0.04 × 10²¹ V/m² where it is small."]}, "run_times": {"this_property": ["r²SCAN single point with electric field gradients (6 atoms, 5,415 k-points): 36 s on 4 vCPUs (Intel Xeon).", "r²SCAN single point with electric field gradients on a coarser k-mesh as a check (6 atoms, 2,700 k-points): 20 s on 4 vCPUs (Intel Xeon).", "r²SCAN single point (6 atoms, 1,296 k-points): 12 s on 4 vCPUs (AMD EPYC).", "Together these used 4.5 vCPU-minutes."]}}